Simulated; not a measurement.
{"formula": "CuAl2O4", "space_group": "Fd-3m", "property": "relaxed structure and ground state", "method": {"name": "rVV10", "program": "VASP 6.6.1", "in_general": "The crystal is relaxed with density functional theory in VASP, a plane-wave PAW code, using rVV10, a nonlocal van der Waals functional, with spin. DFT starts from a learned potential's guess (PET-MAD or PET-OMat) where that lies near the starting structure, and from the starting structure too where the guess goes far. A few collinear magnetic orders are tried wherever a moment survives, and the relaxation keeps the starting symmetry unless such an order lowers it. All this is at 0 K, for perfectly ordered crystals, without zero-point energy, spin–orbit coupling or a Hubbard U. VASP gives the energies, forces and stresses, and our own optimiser moves the atoms and the cell, with the stress corrected for the finite cutoff.", "caveats": ["The ground state's runs didn't search the filling of the open d or f shell, so a state of lower energy, perhaps with a gap, may have been missed.", "It is calculated as a normal spinel, with all the Cu on the tetrahedral sites. Real samples are partly inverted."]}, "values": {"volume_Å3_per_atom": 9.81, "density_g_per_cm3": 4.39, "formation_energy_eV_per_atom": -2.432, "band_gap_eV": 0.0, "magnetic_order": "ferromagnetic", "net_spin_moment_μB_per_formula_unit": 1.0, "largest_atomic_spin_moment_μB": 0.62}, "structure": {"origin_choice": 2, "cell": {"a": 8.189}, "sites": [["Cu", "8a", 0.125, 0.125, 0.125], ["Al", "16d", 0.5, 0.5, 0.5], ["O", "32e", 0.2648, 0.2648, 0.2648]], "relaxed_in": "rVV10", "starting_structure": "a calculated one from the Materials Project", "before_relaxation": {"space_group": "Fd-3m", "origin_choice": 2, "cell": {"a": 8.062}, "sites": [["Cu", "8a", 0.125, 0.125, 0.125], ["Al", "16d", 0.5, 0.5, 0.5], ["O", "32e", 0.2645, 0.2645, 0.2645]]}}, "notes_on_the_results": {"notes": ["Relaxed CuAl₂O₄: space group Fd-3m, 14 atoms in the primitive cell, 9.81 Å³ per atom, 4.39 g/cm³", "Neighbours: Cu has 4 O at 1.98 Å [CuO₄ tetrahedron]. Al has 6 O at 1.93 Å [AlO₆ octahedron, angles 83 to 97°]. O has 3 Al at 1.93 Å and 1 Cu at 1.98 Å. The shortest Al–Al distance is 2.90 Å, Cu–Al 3.39 Å and Cu–Cu 3.55 Å.", "Formation energy: −2.432 eV per atom, from fcc Cu (space group Fm-3m), fcc Al (space group Fm-3m) and O₂ molecules.", "Magnetism: ferromagnetic, with a net moment of 1.00 μB per formula unit (μ₀M = 0.170 T). The moments within atomic spheres, whose radii are about 0.4 of each atom's shortest bond and so grow with it, are Cu 0.62, O 0.08 μB.", "This is the lowest state found from 15 collinear starts. On the structure relaxed from parallel spins, rougher runs with fewer k-points give the states these energies in meV per Cu, by the share of Cu–Cu pairs that are opposed: parallel, 0; all at 3.55 Å and all at 6.79 Å, +17.6; 1/4 at 3.55 Å and 7/12 at 6.79 Å, +29; 1/4 at 3.55 Å and 3/4 at 6.79 Å, +32. With the full k-points, and relaxed only where that promised a gain, the best other state lies 21 meV per Cu higher. The list leaves out further states, from +41 up.", "Band gap (rVV10): none, so it is a metal. The density of states at the Fermi level, averaged over about 0.1 eV, is 0.74 per eV per atom. Its spin polarisation is 100%, in favour of the minority spin. It is a half-metal: the majority spin has a gap of 3.36 eV, with the Fermi level 0.22 eV above the gap's lower edge."]}, "run_times": {"this_calculation": ["VASP, rVV10 single point, 16 runs (14 atoms): from 24 s (5×5×5 k-mesh, light settings) to 1.9 min (7×7×7 k-mesh, spin-polarised) on 16 vCPUs, summing to 14 min.", "VASP, rVV10 single point, 4 runs (spin-polarised, light settings): from 1.9 min to 23 min (both of those: 28 atoms, 64 k-points) on 32 vCPUs, summing to 38 min.", "The learned potential PET-OMat, finite-difference Hessian to precondition DFT's relaxation (14 atoms): 11 s on 4 vCPUs (AMD EPYC).", "VASP, rVV10 relaxation (14 atoms, 5×5×5 k-mesh, spin-polarised, 3 steps): 2.9 min on 16 vCPUs (AMD EPYC).", "VASP, rVV10 single point with band energies (14 atoms, 7×7×7 k-mesh, bands at 56 k-points, spin-polarised): 2.1 min on 16 vCPUs (AMD EPYC).", "Together these used 25 vCPU-hours."]}}